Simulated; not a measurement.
{"material": "amorphous Bi₆₁Al₃₂Ge₇ oxide", "nominal_atomic_percent": {"Al": 12.62, "Bi": 24.06, "Ge": 2.76, "O": 60.55}, "how_its_cells_were_made": "The learned potential PET-MAD-S 1.6 cooled 6 melts of about 100 atoms (starting temperature 3500 to 4100 K) at 78 to 90 K/ps, with its pressure corrected to DFT's, to 45% of their starting temperature, and then to 300 K in a few ps. VASP, in r²SCAN+rVV10 without spin, then relaxed each glass's atoms and volume at 0 K. Springs kept the hot anions from pairing. So fast a quench leaves more disorder than a real glass has, and the composition may really crystallise or unmix.", "cell": "Number 1 of 6. One cell's values scatter about the glass's.", "atoms_in_the_cell": {"Al": 12, "Bi": 24, "Ge": 3, "O": 60}, "structure": {"method": "A learned potential's quench, last relaxed in r²SCAN+rVV10 by our DFT code.", "cubic_cell_side_angstrom": 11.564, "positions_angstrom": {"Al": [[5.47, 3.51, 0.6], [1.47, 1.75, 2.55], [3.57, 9.48, 9.88], [4.17, 6.48, 5.82], [10.04, 0.5, 2.04], [5.59, 11.31, 9.16], [2.68, 0.27, 8.01], [4.56, 2.55, 9.25], [2.22, 7.5, 7.88], [8.61, 9.24, 1.98], [10.46, 6.45, 1.37], [2.69, 4.15, 4.34]], "Bi": [[7.73, 4.88, 7.91], [8.58, 11.29, 10.68], [8.11, 8.92, 8.0], [5.71, 9.4, 0.55], [6.11, 10.23, 4.12], [8.31, 6.91, 4.4], [4.66, 6.51, 9.76], [10.37, 4.01, 3.01], [1.58, 8.62, 0.61], [0.81, 2.0, 10.6], [4.49, 6.47, 2.07], [1.76, 7.42, 4.18], [11.48, 9.39, 8.62], [7.7, 6.24, 11.3], [9.88, 10.15, 5.03], [7.33, 1.28, 6.93], [10.76, 6.49, 6.52], [2.37, 4.0, 7.85], [3.89, 1.31, 4.91], [0.55, 1.05, 6.11], [1.81, 4.62, 1.24], [9.11, 3.15, 11.27], [11.29, 5.54, 9.74], [4.14, 0.7, 0.94]], "Ge": [[7.16, 1.98, 2.91], [5.89, 4.03, 4.84], [10.09, 2.71, 7.82]], "O": [[2.35, 2.64, 5.42], [3.22, 10.01, 11.54], [0.05, 5.7, 2.48], [7.03, 10.77, 8.32], [4.73, 2.47, 10.98], [7.12, 8.88, 2.88], [10.24, 0.21, 0.31], [10.44, 7.28, 8.53], [6.92, 4.32, 0.12], [2.96, 7.01, 0.66], [8.74, 1.79, 2.16], [5.87, 2.14, 1.72], [9.92, 4.49, 7.5], [11.18, 3.29, 0.36], [5.12, 8.69, 9.88], [1.01, 8.38, 6.94], [7.17, 3.62, 3.65], [1.88, 8.8, 2.65], [1.38, 6.0, 8.28], [8.88, 4.88, 9.94], [10.09, 8.07, 4.76], [1.53, 3.88, 9.96], [4.47, 4.21, 8.7], [3.78, 7.74, 4.65], [0.32, 2.73, 7.34], [9.35, 5.01, 1.31], [2.75, 0.15, 6.26], [4.21, 4.55, 1.25], [5.36, 10.9, 2.16], [6.92, 0.75, 4.12], [9.76, 1.42, 6.61], [2.05, 2.14, 0.92], [6.27, 3.13, 6.27], [9.46, 7.74, 1.93], [6.75, 6.42, 9.32], [3.9, 7.11, 7.45], [9.31, 9.62, 9.71], [1.48, 3.44, 3.14], [2.66, 5.65, 3.11], [3.89, 10.81, 8.79], [2.88, 0.86, 3.13], [8.21, 2.65, 8.27], [4.39, 3.56, 4.06], [5.72, 11.23, 10.92], [11.45, 6.78, 11.52], [5.68, 1.39, 8.52], [5.74, 5.73, 5.31], [8.56, 6.71, 6.55], [7.87, 9.82, 5.47], [7.89, 9.8, 0.47], [3.01, 1.83, 8.73], [9.63, 5.28, 4.49], [10.39, 2.35, 9.54], [11.46, 1.08, 2.83], [5.67, 6.77, 0.23], [2.82, 5.33, 5.68], [9.42, 10.57, 2.76], [0.92, 11.51, 8.04], [2.31, 8.41, 9.39], [9.93, 9.75, 7.19]]}}, "density": {"method": "The volume that VASP's r²SCAN+rVV10 gave after the learned potential's quench.", "known_error": "It was 4% from the measured density (root mean square) in 45 oxide glasses and dense films.", "g_per_cm3": 7.0}, "thermal_conductivity": {"method": "Calculated by the harmonic theory of Allen and Feldman, in r²SCAN+rVV10 without spin, by our plane-wave PAW DFT code. That relaxed the cell's atoms again at its volume, to 0.003 eV/Å, and found its force constants by perturbation theory, at 500 eV and Γ. They were interpolated to 4×4×4 wavevectors, with the long-ranged forces of the Born charges. A mode's diffusivity sums its couplings to the others by the heat flux, and we gave that sum's delta function a Gaussian's standard deviation of 0.99 meV, which is four spacings of the lower half of the modes. The modes have Bose–Einstein statistics, and the structure is frozen at every temperature. Anharmonicity, the long free paths of sound waves, any electrons' heat and a film's interfaces are left out.", "known_error": "It usually reads low, and it failed its check on films. For about 55 bulk oxide glasses at room temperature, it gave a median 0.8 of the measured value, and 0.65 to 1.1 for eight in ten. About a quarter of those were measured as diffusivities, which we multiplied by our own heat capacities. For 19 oxide and nitride films the median was 0.8 too, but that range was 0.5 to 1.6, and it predicted the changes between one laboratory's films no better than assuming none. In–Zn and In–Ga–Zn oxides read 0.45 to 0.75, and no oxide of Hf or Zr could be checked. Other temperatures are nearly unchecked, and the cold values can be much lower still, as Si₃N₄'s was at 100 K.", "at_300_k_w_per_m_k": 0.531, "along_x_y_and_z_at_300_k_w_per_m_k": [0.526, 0.526, 0.542], "by_temperature_w_per_m_k": {"100 K": 0.279, "150 K": 0.378, "200 K": 0.449, "250 K": 0.497, "300 K": 0.531, "400 K": 0.573, "500 K": 0.596, "600 K": 0.61}}, "dielectric_response": {"method": "Perturbation theory in r²SCAN+rVV10 by our DFT code, on a shifted 2×2×2 mesh, with the ions' part from the harmonic modes at Γ. One soft mode can dominate that part in a cell.", "known_error": "These weren't themselves checked against measurements. In 356 oxide cells both constants were a median 2% above those of a method in VASP, whose static constant erred by about 25% against measured oxides. That one was 1.6 to 1.8 times too high for five of nine films with much La or Zr, and only 0.4 to 0.6 of the four highest measured constants, those of Nb₂O₅, SrTa₂O₆, LaLuO₃ and a bismuth borate.", "electronic_dielectric_constant": 4.36, "static_dielectric_constant": 23.2, "mean_born_charges_e": {"Al": 2.76, "Bi": 3.94, "Ge": 3.46, "O": -2.3}}, "run_times": ["r²SCAN+rVV10 relaxation, perturbation theory with a field and Allen–Feldman sums in our DFT code (99 atoms): 721 s on 16 vCPUs (AMD EPYC)."]}